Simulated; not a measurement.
{"series": "Knocking the modifier's own atom off bare Mo(110), along the normal (9 in the cell, or 10.7 per nm²)", "what_changes": "the modifier, and with it the site", "about": "These values are gathered from the members' own records, and the series may have further members that aren't given here. A pair of members is compared in the methods that have both. The methods disagree on it if two put it in opposite orders, each by more than any stated margin, and it's otherwise too close to tell if one is within that margin. Signs are counted likewise. A percentage is null where the mean size is within the margin. Agreement between methods doesn't show that they're right.", "quantities": [{"quantity": "the least kick that takes it off, in eV", "methods_and_checks": ["Molecular dynamics in r²SCAN in VASP, on few k-points, with each threshold found to within 3%. Where surfaces are compared, each has one site, chosen for its few bonds to the host, and beside a foreign atom if any is. It needn't be the easiest site. A group's atoms all get the same velocity, and the threshold for a recoil of just one of them could be quite different. A sample was searched again in other functionals. Three thresholds in r²SCAN were checked against electron-beam damage. A threshold's largest part is the energy to free an atom, which was checked by 24 elements' cohesive energies, without zero-point or spin–orbit terms. In r²SCAN those are a mean of 0.36 eV (6%) off, and the differences between elements 0.51 eV (25%), of which 94% have the right sign. The three thresholds meet the marks that were set beforehand, but those differences miss theirs, of 20%, so a comparison between elemental solids is rough."], "members": [{"member": "added Br: Br from atom 38, with 1 bond to Mo", "note": "Its own record lists doubts.", "r²SCAN": 2.4}, {"member": "added Cl: Cl from atom 36, with 1 bond to Mo", "note": "Its own record lists doubts.", "r²SCAN": 3.33}, {"member": "added F: F from atom 49, with 2 bonds to Mo", "r²SCAN": 5.36}, {"member": "added H: H from atom 37, with 3 bonds to Mo", "r²SCAN": 3.22}, {"member": "added N: N from atom 68, with 3 bonds to Mo", "note": "After a weaker kick it comes back while moving fast sideways, and might then bounce off.", "r²SCAN": 9.69}, {"member": "added S: S from atom 66, with 3 bonds to Mo", "r²SCAN": 5.41}]}, {"quantity": "the frozen removal energy, in eV", "methods_and_checks": ["In VASP, on few k-points. The energy to take the kicked atoms far away with every atom frozen, theirs and the slab's, as single points on the r²SCAN structure. The slab and the free atoms are each neutral, and each the lowest that a few starting spins led to. The other methods start from r²SCAN's electronic states, and only rVV10 has long-range dispersion. Nothing relaxes, so it's more than a desorption energy. It can't be measured."], "members": [{"member": "added Br: Br from atom 38, with 1 bond to Mo", "note": "Its own record lists doubts.", "r²SCAN": 2.5, "r²SCAN+rVV10": 2.77, "PBEsol": 2.85, "RPBE": 1.91}, {"member": "added Cl: Cl from atom 36, with 1 bond to Mo", "note": "Its own record lists doubts.", "r²SCAN": 3.33, "r²SCAN+rVV10": 3.55, "PBEsol": 3.64, "RPBE": 2.81}, {"member": "added F: F from atom 49, with 2 bonds to Mo", "r²SCAN": 5.22, "r²SCAN+rVV10": 5.32, "PBEsol": 5.51, "RPBE": 4.72}, {"member": "added H: H from atom 37, with 3 bonds to Mo", "r²SCAN": 3.19, "r²SCAN+rVV10": 3.22, "PBEsol": 3.27, "RPBE": 2.91}, {"member": "added N: N from atom 68, with 3 bonds to Mo", "r²SCAN": 7.07, "r²SCAN+rVV10": 7.2, "PBEsol": 7.87, "RPBE": 6.8}, {"member": "added S: S from atom 66, with 3 bonds to Mo", "r²SCAN": 5.22, "r²SCAN+rVV10": 5.47, "PBEsol": 5.96, "RPBE": 4.65}], "agreement": {"margin": 0.1, "all methods": {"on_each_member's_sign": {"agree": 6, "disagree": 0}, "on_each_pair's_order": {"agree": 13, "disagree": 0, "too_close_to_tell": 2}}, "r²SCAN+rVV10 against r²SCAN": {"on_each_member's_sign": {"agree": 6, "disagree": 0}, "on_each_pair's_order": {"agree": 14, "disagree": 0, "too_close_to_tell": 1}, "mean_difference": 0.167, "mean_absolute_difference_as_percent_of_the_mean_size": 3.8, "mean_absolute_difference_in_changes_between_members_as_percent_of_their_mean_size": 5.6}, "PBEsol against r²SCAN": {"on_each_member's_sign": {"agree": 6, "disagree": 0}, "on_each_pair's_order": {"agree": 14, "disagree": 0, "too_close_to_tell": 1}, "mean_difference": 0.428, "mean_absolute_difference_as_percent_of_the_mean_size": 9.7, "mean_absolute_difference_in_changes_between_members_as_percent_of_their_mean_size": 16.2}, "RPBE against r²SCAN": {"on_each_member's_sign": {"agree": 6, "disagree": 0}, "on_each_pair's_order": {"agree": 13, "disagree": 0, "too_close_to_tell": 2}, "mean_difference": -0.455, "mean_absolute_difference_as_percent_of_the_mean_size": 10.3, "mean_absolute_difference_in_changes_between_members_as_percent_of_their_mean_size": 8.1}}}]}